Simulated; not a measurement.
{"formula": "Y6RhSe5", "space_group": "C2/m", "property": "band gap", "method": {"name": "HSE06, without phonons or spin–orbit coupling", "program": "dft", "known_error": "In our tests HSE06 closed several narrow gaps, of up to 0.3 eV, and an optical one of 0.75 eV. A zero can also be false where the real crystal has a lower symmetry."}, "notes": ["The calculation keeps the crystal's symmetry, so it could miss a gap that needs orbitals or charges to order, or atoms to pair."], "caution": "Some of these results are doubtful; see the notes after them.", "structure": {"cell": {"a": 7.119, "b": 12.319, "c": 7.084, "beta": 109.66}, "sites": [["Y", "4i", 0.2343, 0, 0.7595], ["Y", "8j", 0.2341, 0.1569, 0.2348], ["Rh", "2a", 0, 0, 0], ["Se", "2d", 0, 0.5, 0.5], ["Se", "4g", 0, 0.3346, 0], ["Se", "4h", 0, 0.1759, 0.5]], "relaxed_in": "r²SCAN", "starting_structure": "a calculated one from the Alexandria database"}, "values": {"band_gap_eV": 0.0}, "ground_state": {"method": "r²SCAN", "program": "dft", "energy_above_hull_meV_per_atom": 0, "band_gap_eV": 0.0, "magnetic_order": "ferromagnetic", "kind_of_order_is_decided_in_this_method": false}, "notes_on_the_results": {"notes": ["HSE06 loses the moments that r²SCAN has, so its result is for a state without any.", "The remaining notes are on the crystal's structure and ground state.", "The magnetic order is undecided, since a rougher run with opposed spins, which are slight within the atomic spheres, ended near or below parallel spins and wasn't followed up. DFT often gives a metal weak moments that the real one lacks, so this one's may not be real."]}, "run_times": {"this_property": ["HSE06 single point with band energies (12 atoms, 4×4×4 k-mesh, bands at 10 k-points, spin-polarised): 2.5 min on 16 vCPUs (AMD EPYC).", "PBEsol+U single point (12 atoms, 8 k-points, spin-polarised): 8 s on 4 vCPUs (AMD EPYC).", "HSE06 single point (12 atoms, 4×4×4 k-mesh, spin-polarised): 69 s on 16 vCPUs (AMD EPYC).", "Together these used 58 vCPU-minutes."]}}